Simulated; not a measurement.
{"formula": "HfO2", "space_group": "P2_1/c", "property": "core-level binding energy in X-ray photoemission", "of": {"line": "O 1s"}, "method": {"name": "HSE06 without the valence electrons' spin–orbit coupling, with a core electron taken out of one atom in a supercell of 48 atoms, and the valence electrons relaxed (ΔSCF)", "program": "dft", "known_error": "In our tests without moments, this calculation in HSE06 missed 25 measured lines of B to Ti by 0.45 eV on average, mostly on the low side."}, "notes": ["The hole leaves the supercell charged. The DFT code adds 0.56 eV for its periodic images, with the electrons' permittivity of 4.3 to 4.7 that it gives in r²SCAN.", "Counted from the valence band's top, an energy tells as much of that top as of the atom's charge, and a spectrum that is counted from the Fermi level would lie higher.", "The sites of O are numbered as the structure lists them, and a value without a site is the mean over its atoms.", "The energies are the calculation's own, with no measured line to set their scale. In the supercell, the DFT code's search for a lower state of the electrons was off. Satellites, vibrations and surfaces are left out.", "The remaining notes are on the crystal's structure and ground state.", "The gap in r²SCAN is typically 20 to 30% too narrow, by our tests."], "values": {"binding_energy_from_the_valence_band_top_eV": 526.7, "binding_energy_from_the_valence_band_top_by_site_eV": {"O1": 526.95, "O2": 526.46}, "counted_from": "the valence band's top"}, "structure": {"cell": {"a": 5.115, "b": 5.181, "c": 5.296, "beta": 99.48}, "sites": [["Hf", "4e", 0.2238, 0.0419, 0.2918], ["O", "4e", 0.0519, 0.7424, 0.5216], ["O", "4e", 0.4302, 0.1667, 0.6556]], "relaxed_in": "r²SCAN", "starting_structure": "a measured one from the Crystallography Open Database"}, "ground_state": {"method": "r²SCAN", "program": "dft", "energy_above_hull_meV_per_atom": 0, "magnetic_order": "none"}, "notes_on_the_results": {"notes": ["The same calculation in plain r²SCAN gives a mean of 528.10 eV. Part of that difference is the core's own, and alike in all of the element's crystals."]}, "run_times": {"this_property": ["HSE06 single point (12 atoms, 32 k-points): 13 s on 16 vCPUs (AMD EPYC).", "r²SCAN DFPT permittivity and Born charges with their ground state (12 atoms, 72 k-points, further k-points of its own for the field's response): 16 s on 4 vCPUs (AMD EPYC 9R45).", "pydefect, image-charge correction: 2 s on 4 vCPUs (AMD EPYC).", "HSE06 ΔSCF core-level binding energy from a ground state and a spin-polarised core-hole run, 2 runs (48 atoms, 2×2×2 k-mesh): 24 to 26 min each on 16 vCPUs (AMD EPYC).", "r²SCAN single point (12 atoms, 32 k-points): 5 s on 4 vCPUs (AMD EPYC).", "r²SCAN ΔSCF core-level binding energy from a ground state and a spin-polarised core-hole run, 2 runs (48 atoms, 2×2×2 k-mesh): 52 to 61 s each on 16 vCPUs (AMD EPYC).", "Together these used 14 vCPU-hours."]}}